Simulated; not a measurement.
{"formula": "AgPtH2Cl8", "space_group": "C2/m", "property": "electric field gradients and quadrupole couplings", "method": {"name": "r²SCAN+rVV10", "program": "dft", "known_error": "In our tests on 74 crystals, none a known magnet or with a U, 83 quadrupole couplings lay typically 10% from the measured ones, but small ones can be far off, and in four salts with nearly degenerate d orbitals Fe's Mössbauer splittings were mostly 1.6 to 3 times too large."}, "notes": ["The gradients are for atoms at rest. Vzz is the tensor's principal value of largest size. A coupling is the size of eQVzz/h, for the isotope's tabulated quadrupole moment Q (Stone, IAEA, INDC(NDS)-0833, 2021). A site's number counts its element's sites in the structure's order.", "Spin–orbit coupling is left out, which can move the gradients at and beside Pt. In our tests it moved some heavy elements' by next to nothing, and Bi's in Bi₂Se₃ by over half.", "The gradients are those of the magnetic state, whose order, uneven filling of the orbitals or slight distortion can give a site a gradient or an asymmetry that the structure's symmetry forbids. Where it makes a site's atoms differ, the largest is given. An NQR line leaves out the hyperfine field of that order, which would split it.", "Our tests had no ²H.", "The remaining notes are on the crystal's structure and ground state.", "Without a U, the gap in r²SCAN+rVV10 of a compound with moments on an open d shell can be several times too narrow.", "r²SCAN+rVV10 can choose the wrong magnetic order, or give one to a crystal that really has none."], "structure": {"cell": {"a": 9.623, "b": 7.772, "c": 7.045, "beta": 91.72}, "sites": [["Ag", "2a", 0, 0, 0], ["Pt", "2c", 0, 0, 0.5], ["H", "4i", 0.2855, 0, 0.8002], ["Cl", "4i", 0.2428, 0, 0.5053], ["Cl", "4i", 0.3008, 0, 0.9873], ["Cl", "8j", 0.0016, 0.2105, 0.7348]], "relaxed_in": "r²SCAN+rVV10", "starting_structure": "a calculated one from the Alexandria database"}, "values": {"sites": {"Ag": {"Vzz_1e21_V_per_m2": -12.3, "asymmetry": 0.3}, "Pt": {"Vzz_1e21_V_per_m2": null}, "H": {"Vzz_1e21_V_per_m2": 1.86, "asymmetry": 0.05, "isotope": "2H", "quadrupole_coupling_size_MHz": 0.129, "highest_NQR_line_MHz": 0.098}, "Cl1": {"Vzz_1e21_V_per_m2": 28.7, "asymmetry": 0.26, "Vzz_axis": "along a (towards a neighbouring Pt)", "isotope": "35Cl", "quadrupole_coupling_size_MHz": 56.7, "highest_NQR_line_MHz": 28.7}, "Cl2": {"Vzz_1e21_V_per_m2": 25.9, "asymmetry": 0.23, "Vzz_axis": "towards a neighbouring H", "isotope": "35Cl", "quadrupole_coupling_size_MHz": 51.3, "highest_NQR_line_MHz": 25.8}, "Cl3": {"Vzz_1e21_V_per_m2": -23.7, "asymmetry": 0.78, "Vzz_axis": "along a", "isotope": "35Cl", "quadrupole_coupling_size_MHz": 46.8, "highest_NQR_line_MHz": 25.7}}}, "ground_state": {"method": "r²SCAN+rVV10", "program": "dft", "energy_above_hull_meV_per_atom": 10, "magnetic_order": "antiferromagnetic"}, "notes_on_the_results": {"notes": ["In 10²¹ V/m², Vzz comes out as −12.1 (asymmetry 0.08) at Pt. That isn't given as a value, since it's what is left of large parts that cancel, on which our codes have disagreed.", "By Löwdin's projections, Cl1's p orbital along the axis of Vzz holds 1.50 electrons, and the two across it 1.94 each on average; Cl2's p orbital along the axis of Vzz holds 1.43 electrons, and the two across it 1.96 each on average; Cl3's p orbital along the axis of Vzz holds 1.99 electrons, and the two across it 1.65 each on average. These counts move charge from anions to cations, so they compare only between sites with like neighbours, and to about 0.03 electron. In our tests such counts followed large changes of a gradient, but not always those of about 10%.", "The remaining notes are on the crystal's structure and ground state.", "The crystal's relaxation began in space group P-1 with 12 atoms in the primitive cell, and ended within 0.03 Å of the higher symmetry of space group C2/m."]}, "run_times": {"this_property": ["r²SCAN+rVV10 single point with electric field gradients (24 atoms, 192 k-points, spin-polarised): 1.9 min on 16 vCPUs (Intel Xeon).", "r²SCAN+rVV10 single point (24 atoms, 192 k-points, spin-polarised): 3.2 min on 16 vCPUs (Intel Xeon).", "Together these used 82 vCPU-minutes."]}}